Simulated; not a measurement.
{"formula": "La6SbAs3S2", "space_group": "C2/m", "property": "optical response and colour of a metal", "method": {"name": "r²SCAN+rVV10", "program": "dft", "known_error": "In our tests on 21 metals, its reflectance near 633 nm missed the measured one by 4 percentage points in the median, but by 19 to 28 in copper, TiN and AuAl₂, and in an earlier test by 38 in VN."}, "notes": ["The spectrum is that of independent particles, without local fields or spin–orbit coupling. The free electrons' damping isn't calculated, but taken as 0.1 eV. The transitions between bands are smeared by 0.1 eV, and their lifetimes, which would smooth peaks and dips, are left out.", "A reflectance is a flat surface's at normal incidence, and the colour is that of its mirror reflection in daylight. They and ε are means over polarisations. The film is free-standing and has that mean ε, and the sunlight is AM1.5G. The sphere is far smaller than the wavelength, and a value for a range is a mean over photon energy.", "r²SCAN+rVV10 misplaces the f levels of La, so the transitions from or to them are unreliable.", "The lowest plasmon is taken as the first energy at which ε₁ rises through zero with an ε₂ under 2, or under 5 if that zero is sharp. The strongest peak of energy loss can lie far higher."], "structure": {"cell": {"a": 18.923, "b": 4.343, "c": 8.696, "beta": 103.38}, "sites": [["La", "4i", 0.1667, 0, 0.5832], ["La", "4i", 0.1712, 0, 0.0855], ["La", "4i", 0.4986, 0, 0.7379], ["Sb", "2a", 0, 0, 0], ["As", "2c", 0, 0, 0.5], ["As", "4i", 0.3341, 0, 0.1698], ["S", "4i", 0.3305, 0, 0.6627]], "relaxed_in": "r²SCAN+rVV10", "starting_structure": "a calculated one from the Alexandria database"}, "values": {"unscreened_plasma_energy_of_free_electrons_eV": 3.47, "least_unscreened_plasma_energy_over_polarisations_eV": 3.38, "polarisation_of_plasmon_and_onset": "none, as they are those of the mean ε", "lowest_plasmon_eV": 1.14, "interband_onset_eV": null, "width_of_clear_window_above_plasmon_eV": 0.12, "reflectance_percent": {"450 nm": 30, "550 nm": 29, "633 nm": 27, "650 nm": 27}, "permittivity_at_633_nm": {"ε1": 7.9, "ε2": 4.7}, "interband_ε2": {"0.5 eV": 3.3, "0.75 eV": 1.1, "1 eV": 0.77, "1.25 eV": 0.98, "1.5 eV": 1.9, "2 eV": 4.8, "3 eV": 6.6, "5 eV": 7.4}, "colour_CIELAB": {"L*": 61, "a*": -2, "b*": -2, "C*": 3}, "sunlight_absorbed_by_an_opaque_piece_percent": 66, "daylight_through_a_10_nm_film_percent": 53, "width_of_hyperbolic_range_eV": 0.0, "absorption_of_a_small_sphere_in_water_um2_per_um3": {"400 to 700 nm": 10, "700 to 1350 nm": 13}, "mean_interband_ε2_from_800_to_2500_nm": 1.3}, "ground_state": {"method": "r²SCAN+rVV10", "program": "dft", "energy_above_hull_meV_per_atom": 28, "magnetic_order": "none"}, "notes_on_the_results": {"notes": ["The free electrons' plasma energy is 3.47 eV (3.5 at 47° from a, 3.5 along b and 3.4 at 33° from c). With the transitions between bands, the lowest plasmon lies at 1.14 eV, where the mean ε₁ rises through zero and ε₂, with the free electrons' part, is 1.7.", "Up to 8 eV, the mean ε₂ of the transitions between bands has a local peak of 8.9 at 4.2 eV. It is already over 1 at 0.3 eV, the lowest energy that is looked at, so no onset is given. But it falls under 1 higher up. Counting only energies below 5 eV, it stays there longest from 0.80 eV, and that stretch ends at 1.27 eV. It stays under 1 from the plasmon up to 1.27 eV, which is a clear window of 0.12 eV.", "Between 0.5 and 5 eV, a small sphere of it in water absorbs with its most prominent peak at 1.01 eV, where its cross-section for each volume is 53 μm² per μm³ and ε is −3.9 + 1.8i for the polarisation that absorbs most. The sphere's plasmon needs ε₁ near −3.5 and a small ε₂."]}, "run_times": {"this_property": ["r²SCAN+rVV10 single point with independent-particle optics (12 atoms, 200 k-points, 100-point k-mesh for the optics, 237 bands, k·p interpolation between the k-points): 1.8 min on 16 vCPUs (AMD EPYC)."]}}